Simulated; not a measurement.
{"series": "Guests put into the same voids of amorphous Ti₃₈B₂₅N₃₇, in which only the guest changes", "guest": "Bi", "host": "amorphous Ti₃₈B₂₅N₃₇", "what": "One extra Bi atom, put in turn into each cell's roomiest void and the roomiest that lies 4.5 Å or more from that, and the lowest way that was found out of the place in which it comes to rest. That can be the site of a host atom, which it has pushed away. These are single hops, often uphill or with neighbours moving too, and not a path across the film.", "method": "Plane-wave PAW DFT in our DFT code, in neutral cells at the host's own lattice, with a Gaussian smearing of 0.1 eV and no vibrational terms. r²SCAN relaxed the atoms to about 0.025 eV/Å, and ran climbing-image elastic bands to 0.06, at the one k-point (¼, ¼, ¼) and without the program's default test that a top has only one unstable direction. Its energies are single points with a search for lower electronic states, on a shifted 2×2×2 mesh, with a smooth cutoff centred on 510 eV, and are extrapolated to no smearing. PBEsol and RPBE have the same structures, scaled to the host's volume in that functional, with no relaxation or search of their own, so a very low barrier can come out negative. They start from r²SCAN's state, or for a foreign guest from V to Ni afresh, with a moment on it.", "search": "The learned potential PET-MAD-S 1.6 let the guest fall, up to six times, to any lower state that it found within 2 Å or behind a barrier under 0.3 eV. It then pulled it in up to 16 directions until it rested in a well 2 Å or more away, and relaxed up to six of those paths. r²SCAN ran up to four of the lowest. From r²SCAN's start, another learned potential then made bands to up to 32 points around the guest, and r²SCAN ran up to three of the lowest. Where r²SCAN met a lower start, both searches proposed again from there, for up to six rounds in all. r²SCAN's lowest band from the last start that moves the guest 1.8 Å or more is given, with any that ends in a well preferred.", "definitions": "The solution energy is the cell's with the guest, less the host's and that of an atom of the guest's element. Where the host relaxed to a lower state once the guest was taken out, that state is the reference (host_settled_by_eV). The barrier is the path's top over its start, and the top over the element is the sum of those two. Any settling of the glass along the path counts in its top and end. Where the guest's resting place includes the chief moves of a still lower state, which the same cell reached once a guest was taken out in another run, that one is the reference (host_settled_in_another_run_by_eV). An element's reference is its crystal, relaxed in each functional: rhombohedral Bi. A rate is (kT/h) exp(−barrier/kT), with that prefactor assumed, for a guest that is already at the start. It ignores the hop back, and so is no rate of diffusion. Neighbours lie within 0.45 Å of the sum of the two covalent radii. Charges and volumes are Bader's, and are null where the program warned of unstable basins at or beside the guest, and for Be, whose charges proved erratic. Moments are Hirshfeld's, and in a host that is otherwise no magnet a small one on the cell alone may be an artefact. atoms_near lists those within 3.6 Å of the guest, by their x, y and z from it in Å. band is at the one k-point, and gives each image's distance of the guest from its start in Å, and its energy in eV. Of the other bands, an unfinished one was usually stopped as too high, so its top is no saddle, and one to no well ends under 0.05 eV below its top. band's_warnings are the program's own codes. estimated_change_at_a_relaxed_volume_eV comes from the pressures and the bulk modulus, and isn't included in any value.", "lab_check": "This missed its check. It rests on three loose measurements of Cu's activation energy, with a mark of 25% on average. The last probably includes the energy of solution, and our mean top over the element is 58% under it. We found no value that we could use for amorphous Ta–N, Ta–Si–N, Ti–Si–N, W–N or a carbide. In 32 scored cases in metallic glasses the same barrier was on average 53% off, and too low in all. So these single hops' barriers and rates shouldn't be taken for those of long-range diffusion. No solution energy was checked.", "known_errors": "Sites differ, so in nitrides and carbides a case's mean solution energy has a standard error of about 0.24 eV (34% of its typical size), and its mean barrier one of 0.23 eV (18%). In other hosts those are 0.16 eV (26%) and 0.18 eV (16%). A missed path leaves a barrier too high, and a missed site leaves a solution energy too high and usually its barrier too low. A settling of the glass that no run exposed counts as binding, and leaves a solution energy too low. The later rounds of the search lowered the first round's top by over 0.1 eV in 161 of 791 voids. In 5% of hops the motion across the top is chiefly the host's, so the barrier of the guest's own step may differ. In 15 cases, a search twice as hard from another seed moved 90 solution energies by a mean of 0.24 eV (31% of their mean size): 22 down and 14 up by over 0.1 eV, and at worst by 2.0. It moved 88 barriers by a mean of 0.29 eV (22% of their mean size): 22 down and 24 up by over 0.1 eV, and at worst by 2.5. It moved those 15 cases' mean barriers by a mean of 0.16 eV (12% of their mean size). Going from the one k-point to the mesh moved 1309 barriers of voids and vacancies by a mean of 0.05 eV (5% of their mean size), and a 3×3×3 mesh then moved 16 voids' barriers by a mean of 0.02 eV (1% of their mean size). VASP's r²SCAN, on the same structures, differed from 23 barriers by a mean of 0.005 eV (0.5% of their mean size). The test of a top's order left 13 voids' barriers unchanged, 12 of them in metallic glasses. Three more, in trial cells of nitrides, gave no comparison, as the repeat found a lower start. No larger cell was tried.", "the_host": {"cells": "3 periodic cells with no surface, chosen from four or five for a low energy and no strong Bragg peak, though so small a cell can be partly ordered or demixed. Learned potentials quenched them from the melt (NEP89, under 1 GPa, at about 7 and 8 K/ps; PET-MAD-S 1.6 at about 300 K/ps), with springs to keep hot anions from pairing. The learned PET-MAD-S 1.6 annealed each briefly and kept whichever of 400 or more local disturbances, swaps of unlike atoms among them, lowered it, and r²SCAN relaxed it to about zero stress. Such a glass can still settle further, and a deposited film can be more porous, less pure or crystalline.", "atoms_in_a_cell": {"B": 30, "N": 45, "Ti": 45}, "in_r²SCAN_without_spin": {"density_g_cm3": 4.27, "one_cell's_rough_bulk_modulus_GPa": 180, "states_at_the_Fermi_level_per_eV_and_atom": 0.31, "mean_Bader_charges_e": {"B": 0.27, "N": -1.88, "Ti": 1.7}}}, "over_the_voids": {"solution_energy_eV": {"count": 6, "mean": {"r²SCAN": 3.47, "PBEsol": 2.74, "RPBE": 3.42}, "r²SCAN's_range": [0.32, 4.94], "r²SCAN's_standard_error": 0.69, "methods'_agreement_beyond_0.05_eV": {"on_each_member's_sign": {"agree": 5, "disagree": 1}, "on_each_pair's_order": {"agree": 14, "disagree": 0, "too_close_to_tell": 1}}}, "barrier_eV": {"count": 6, "mean": {"r²SCAN": 3.06, "PBEsol": 3.0, "RPBE": 2.78}, "r²SCAN's_range": [1.29, 4.62], "r²SCAN's_standard_error": 0.58, "methods'_agreement_beyond_0.05_eV": {"on_each_member's_sign": {"agree": 6, "disagree": 0}, "on_each_pair's_order": {"agree": 12, "disagree": 1, "too_close_to_tell": 2}}}, "top_over_the_element_eV": {"count": 6, "mean": {"r²SCAN": 6.54, "PBEsol": 5.74, "RPBE": 6.2}, "r²SCAN's_range": [4.59, 8.5], "r²SCAN's_standard_error": 0.64, "methods'_agreement_beyond_0.05_eV": {"on_each_member's_sign": {"agree": 6, "disagree": 0}, "on_each_pair's_order": {"agree": 15, "disagree": 0}}}}, "voids": [{"cell": 1, "solution_energy_eV": {"r²SCAN": 3.31, "PBEsol": 2.43, "RPBE": 3.27}, "barrier_eV": {"r²SCAN": 1.29, "PBEsol": 1.46, "RPBE": 1.23}, "top_over_the_element_eV": {"r²SCAN": 4.59, "PBEsol": 3.89, "RPBE": 4.5}, "end_over_start_eV": {"r²SCAN": 1.21, "PBEsol": 1.0, "RPBE": 0.94}, "log10_of_the_hop's_rate_per_s": {"100 °C": {"r²SCAN": -4.5, "PBEsol": -6.9, "RPBE": -3.7, "spread": 3.2}, "400 °C": {"r²SCAN": 3.5, "PBEsol": 2.2, "RPBE": 3.9, "spread": 1.7}}, "in_r²SCAN": {"start's_distance_from_the_void_Å": 0.4, "at_the_start": {"neighbours": {"B": {"count": 1, "shortest_Å": 2.44, "mean_Å": 2.44}, "Ti": {"count": 6, "shortest_Å": 2.74, "mean_Å": 3.01}}, "charge_e": -0.4, "volume_Å³": 27.7, "moment_μB": 0.0, "atoms_near": "B -1.28 -0.72 1.95; Ti -1.33 2.36 -0.41; Ti 2.32 0.21 1.48; N 0.42 -1.23 -2.53; Ti -0.09 -2.57 1.29; N 1.54 -1.51 1.96; N -2.76 1.11 0.04; Ti -0.74 0.37 -2.93; N 2.02 2.21 0.86; Ti -1.14 -2.29 -1.78; N -2.06 -1.86 1.50; B 1.24 -2.28 -1.96; N 3.30 -0.28 -0.28; B 1.15 3.26 0.21; N -2.32 -0.85 -2.42; Ti 0.50 2.40 2.48; N 0.33 3.37 -1.02; Ti 2.09 -0.20 -2.86; Ti 0.39 -0.82 3.44"}, "host_atoms_displaced_over_1_Å_at_the_start": {"N": 2, "Ti": 1}, "rise_in_the_cell's_pressure_on_insertion_GPa": 2.36, "estimated_change_at_a_relaxed_volume_eV": {"solution_energy": -0.12, "barrier": -0.06}, "at_the_top": {"neighbours": {"B": {"count": 2, "shortest_Å": 2.38, "mean_Å": 2.56}, "Ti": {"count": 5, "shortest_Å": 2.59, "mean_Å": 2.85}}, "charge_e": -0.25, "volume_Å³": 28.5, "moment_μB": 0.0, "atoms_near": "B -1.33 -1.20 1.56; Ti -0.92 1.38 -1.99; Ti 1.66 1.56 1.47; B -1.09 -2.47 0.42; N -2.37 0.21 -1.47; Ti 0.91 -1.90 1.93; N 2.63 1.24 -0.42; N -0.94 -2.60 -1.01; Ti 2.86 -0.74 0.27; N 2.09 -0.27 2.10; B 1.77 2.25 -1.19; Ti -2.93 -1.12 -0.22; N 2.06 -2.46 0.28; N 0.86 2.28 -2.35; B -0.98 -0.95 3.24; B -3.13 0.77 1.53"}, "moving_most_across_the_top": "the guest", "at_the_end": {"neighbours": {"B": {"count": 3, "shortest_Å": 2.6, "mean_Å": 2.64}, "Ti": {"count": 4, "shortest_Å": 2.69, "mean_Å": 2.86}}, "charge_e": -0.25, "volume_Å³": 26.6, "moment_μB": 0.0}, "jump_Å": 3.33, "neighbours_left_behind": 5, "other_atoms_that_moved_over_1_Å": ["Ti 1.5", "N 1.3", "Ti 1.1"], "band": [[0.0, 0.0], [0.2, 0.56], [0.4, 0.19], [0.5, 0.54], [1.0, 1.07], [1.8, 1.31], [2.3, 1.16], [3.2, 1.08], [3.5, 0.9], [3.5, 0.95], [3.3, 1.16]], "band's_warnings": ["neb_end_point"], "other_bands'_tops_eV": ["1.69 (unfinished)"], "moved_with_spin": false, "rise_in_the_cell's_pressure_from_start_to_top_GPa": 0.54}}, {"cell": 1, "took_the_site_of_a_host_atom": "B", "solution_energy_eV": {"r²SCAN": 0.32, "PBEsol": -0.2, "RPBE": 0.51}, "barrier_eV": {"r²SCAN": 4.62, "PBEsol": 4.6, "RPBE": 4.26}, "top_over_the_element_eV": {"r²SCAN": 4.94, "PBEsol": 4.4, "RPBE": 4.77}, "end_over_start_eV": {"r²SCAN": 4.49, "PBEsol": 4.43, "RPBE": 4.1}, "log10_of_the_hop's_rate_per_s": {"100 °C": {"r²SCAN": -49.5, "PBEsol": -49.2, "RPBE": -44.6, "spread": 4.9}, "400 °C": {"r²SCAN": -21.4, "PBEsol": -21.3, "RPBE": -18.7, "spread": 2.7}}, "in_r²SCAN": {"start's_distance_from_the_void_Å": 1.8, "at_the_start": {"neighbours": {"B": {"count": 2, "shortest_Å": 2.35, "mean_Å": 2.4}, "Ti": {"count": 5, "shortest_Å": 2.93, "mean_Å": 3.11}}, "charge_e": -0.2, "volume_Å³": 29.2, "moment_μB": 0.0, "atoms_near": "B 0.57 1.78 -1.42; B -0.57 -1.56 -1.82; Ti 1.47 0.37 2.51; B -2.06 -0.79 -1.98; Ti 1.69 -0.16 -2.46; Ti 2.49 -1.67 0.08; N 0.76 -2.95 0.70; Ti 2.79 1.44 -0.30; N 0.24 1.98 2.51; B -0.57 3.06 -1.03; B -0.69 -0.49 -3.21; N -0.12 -0.86 3.27; B 1.22 3.18 -0.64; N -1.98 0.42 -2.81; Ti -1.30 0.79 3.12"}, "host_atoms_displaced_over_1_Å_at_the_start": {"B": 4, "N": 1, "Ti": 1}, "rise_in_the_cell's_pressure_on_insertion_GPa": 2.51, "estimated_change_at_a_relaxed_volume_eV": {"solution_energy": -0.14, "barrier": -0.5}, "at_the_top": {"neighbours": {"B": {"count": 1, "shortest_Å": 2.28, "mean_Å": 2.28}, "Ti": {"count": 5, "shortest_Å": 2.57, "mean_Å": 2.92}}, "charge_e": -0.55, "volume_Å³": 32.7, "moment_μB": 0.0, "atoms_near": "B 1.07 -0.04 -2.02; Ti -0.93 -0.26 2.38; Ti 1.00 -2.17 -1.26; Ti -1.21 0.20 -2.65; Ti -2.34 1.76 0.13; N 0.72 -1.68 2.36; N 0.91 1.31 -2.63; N -1.57 1.73 2.02; B -0.57 2.68 1.50; N -2.16 -1.55 -1.85; B 2.58 -0.59 -1.90; N -0.79 3.20 0.10; Ti -0.28 2.91 -1.84; Ti -0.45 -3.16 1.61"}, "moving_most_across_the_top": "the guest", "at_the_end": {"neighbours": {"B": {"count": 1, "shortest_Å": 2.43, "mean_Å": 2.43}, "Ti": {"count": 7, "shortest_Å": 2.57, "mean_Å": 2.91}}, "charge_e": -0.64, "volume_Å³": 29.5, "moment_μB": 0.0}, "jump_Å": 3.94, "neighbours_left_behind": 7, "other_atoms_that_moved_over_1_Å": ["Ti 1.3"], "band": [[0.0, 0.0], [0.0, 0.58], [0.0, 0.96], [0.1, 1.07], [0.1, 1.05], [0.7, 1.87], [1.5, 2.9], [2.0, 3.35], [2.5, 4.17], [3.2, 4.67], [3.9, 4.53]], "moved_with_spin": false, "rise_in_the_cell's_pressure_from_start_to_top_GPa": 2.92}}, {"cell": 2, "solution_energy_eV": {"r²SCAN": 3.26, "PBEsol": 2.65, "RPBE": 3.4}, "barrier_eV": {"r²SCAN": 3.91, "PBEsol": 3.3, "RPBE": 3.55}, "top_over_the_element_eV": {"r²SCAN": 7.16, "PBEsol": 5.95, "RPBE": 6.95}, "end_over_start_eV": {"r²SCAN": 3.77, "PBEsol": 3.04, "RPBE": 3.38}, "log10_of_the_hop's_rate_per_s": {"100 °C": {"r²SCAN": -39.9, "PBEsol": -31.7, "RPBE": -35.0, "spread": 8.2}, "400 °C": {"r²SCAN": -16.1, "PBEsol": -11.6, "RPBE": -13.4, "spread": 4.5}}, "in_r²SCAN": {"start's_distance_from_the_void_Å": 0.9, "at_the_start": {"neighbours": {"Ti": {"count": 8, "shortest_Å": 2.65, "mean_Å": 2.85}}, "charge_e": -0.89, "volume_Å³": 26.0, "moment_μB": 0.0, "atoms_near": "Ti -0.57 2.33 1.13; Ti -1.50 -2.17 0.46; Ti 1.00 -1.44 -2.02; Ti 1.82 1.77 -1.11; Ti 2.37 0.33 1.65; N -1.65 1.02 2.19; B -2.25 -0.26 1.87; N 0.39 2.88 -0.50; Ti 0.04 -0.14 2.98; Ti 1.62 -2.46 0.52; N 2.84 -1.09 -0.17; N -2.97 -0.60 0.62; N -1.85 0.64 -2.41; N 0.09 -3.01 -0.80; N 1.82 0.26 -2.59; Ti -1.28 2.42 -1.62; B -1.72 -0.66 -3.07"}, "host_atoms_displaced_over_1_Å_at_the_start": {"N": 1}, "rise_in_the_cell's_pressure_on_insertion_GPa": 2.96, "estimated_change_at_a_relaxed_volume_eV": {"solution_energy": -0.19, "barrier": -0.02}, "at_the_top": {"neighbours": {"B": {"count": 1, "shortest_Å": 2.76, "mean_Å": 2.76}, "N": {"count": 2, "shortest_Å": 2.49, "mean_Å": 2.56}, "Ti": {"count": 9, "shortest_Å": 2.67, "mean_Å": 3.12}}, "charge_e": -0.51, "volume_Å³": 29.1, "moment_μB": 0.0, "cell's_moment_μB": 0.3, "atoms_near": "N -1.07 -0.49 2.19; N 1.58 0.00 2.09; Ti -0.63 -1.42 -2.17; N 0.19 2.56 -0.88; B 0.32 -0.62 2.67; Ti 2.66 0.92 0.64; Ti -1.10 1.55 -2.23; Ti 1.60 1.40 -2.11; N -2.33 0.04 -1.96; Ti -0.87 2.83 1.05; Ti -1.02 -2.45 1.86; N 1.36 -0.35 -2.96; Ti -2.87 0.53 1.73; Ti 1.68 -2.98 0.15; Ti -3.16 -1.22 -0.64; B 1.10 3.40 0.01; N 1.98 2.76 1.11"}, "moving_most_across_the_top": "the guest", "at_the_end": {"neighbours": {"N": {"count": 2, "shortest_Å": 2.28, "mean_Å": 2.46}, "Ti": {"count": 8, "shortest_Å": 2.75, "mean_Å": 3.09}}, "charge_e": -0.13, "volume_Å³": 27.3, "moment_μB": 0.0, "cell's_moment_μB": 0.8}, "jump_Å": 3.77, "neighbours_left_behind": 6, "other_atoms_that_moved_over_1_Å": ["Ti 2.8", "N 2.3", "B 1.2"], "band": [[0.0, 0.0], [0.3, 0.42], [0.5, 1.09], [0.6, 1.16], [0.8, 0.84], [1.3, 1.21], [1.8, 2.62], [2.1, 3.04], [2.5, 3.43], [3.2, 3.98], [3.8, 3.84]], "other_bands'_tops_eV": ["2.77 (to no well)", "4.55 (unfinished)", "4.56 (unfinished)", "4.62 (unfinished)"], "moved_with_spin": false, "rise_in_the_cell's_pressure_from_start_to_top_GPa": 0.14}}, {"cell": 2, "took_the_site_of_a_host_atom": "Ti", "doubts": ["Some of these results are doubtful; see the notes after them."], "solution_energy_eV": {"r²SCAN": 4.61, "PBEsol": 3.81, "RPBE": 4.31}, "barrier_eV": {"r²SCAN": 3.89, "PBEsol": 3.98, "RPBE": 3.67}, "top_over_the_element_eV": {"r²SCAN": 8.5, "PBEsol": 7.78, "RPBE": 7.98}, "end_over_start_eV": {"r²SCAN": 2.2, "PBEsol": 2.33, "RPBE": 2.23}, "log10_of_the_hop's_rate_per_s": {"100 °C": {"r²SCAN": -39.6, "PBEsol": -40.8, "RPBE": -36.7, "spread": 4.1}, "400 °C": {"r²SCAN": -15.9, "PBEsol": -16.6, "RPBE": -14.3, "spread": 2.3}}, "in_r²SCAN": {"start's_distance_from_the_void_Å": 2.1, "at_the_start": {"neighbours": {"B": {"count": 2, "shortest_Å": 2.49, "mean_Å": 2.51}, "Ti": {"count": 5, "shortest_Å": 2.75, "mean_Å": 2.86}}, "charge_e": -0.12, "volume_Å³": 24.2, "moment_μB": 0.0, "atoms_near": "B -2.46 0.38 -0.13; B -1.87 -0.14 -1.69; Ti 0.07 -1.35 -2.40; Ti 0.05 -1.44 2.42; N 2.80 -0.20 -0.29; N 0.35 0.48 2.77; Ti 2.32 0.43 1.64; B -0.75 0.91 -2.63; Ti 2.05 -2.05 -0.03; N 1.27 2.45 1.06; Ti -2.31 -1.86 -0.05; B -0.16 2.27 -1.91; B 2.38 -0.36 -1.75; B 0.80 1.97 2.39; N -2.80 1.71 0.34; N 2.17 -1.77 -2.13; N -1.26 -2.92 1.52; Ti 1.43 3.23 -0.65"}, "host_atoms_displaced_over_1_Å_at_the_start": {"N": 1, "Ti": 2}, "rise_in_the_cell's_pressure_on_insertion_GPa": 4.29, "estimated_change_at_a_relaxed_volume_eV": {"solution_energy": -0.39, "barrier": -0.4}, "at_the_top": {"neighbours": {"Ti": {"count": 7, "shortest_Å": 2.66, "mean_Å": 2.89}}, "charge_e": -0.64, "volume_Å³": 26.8, "moment_μB": 0.0, "cell's_moment_μB": 1.4, "atoms_near": "N 1.17 0.00 -2.37; Ti 1.03 2.25 0.99; Ti -1.45 -2.22 -0.32; Ti -1.22 0.40 2.45; B 1.90 0.31 2.03; Ti -1.04 0.15 -2.64; B 1.25 1.48 -2.13; N 0.97 2.48 -1.08; Ti 2.48 -1.33 -0.77; N -2.32 -1.21 1.34; N 2.48 -0.87 1.36; Ti 1.01 -2.17 1.88; Ti -3.34 -0.09 -0.14; B -1.37 -2.13 2.19; N -0.85 2.24 2.39; N -0.43 -1.40 3.13"}, "moving_most_across_the_top": "N, 4.0 Å from the guest", "at_the_end": {"neighbours": {"B": {"count": 1, "shortest_Å": 2.64, "mean_Å": 2.64}, "N": {"count": 1, "shortest_Å": 2.57, "mean_Å": 2.57}, "Ti": {"count": 7, "shortest_Å": 2.74, "mean_Å": 3.03}}, "charge_e": -0.57, "volume_Å³": 29.2, "moment_μB": 0.0}, "jump_Å": 2.63, "neighbours_left_behind": 4, "other_atoms_that_moved_over_1_Å": ["Ti 3.4", "N 2.9", "N 1.5"], "band": [[0.0, 0.0], [0.5, 0.88], [0.7, 0.58], [1.0, 1.12], [1.9, 2.56], [2.0, 3.97], [1.9, 2.92], [1.5, 2.25], [2.2, 2.6], [2.7, 2.53], [2.6, 2.24]], "other_bands'_tops_eV": ["3.77 (to no well)"], "moved_with_spin": false, "rise_in_the_cell's_pressure_from_start_to_top_GPa": 1.85}, "notes_on_the_results": {"doubts": ["The motion across the top is chiefly that of other atoms, so the barrier of the hopping atom's own step may differ."]}}, {"cell": 3, "solution_energy_eV": {"r²SCAN": 4.94, "PBEsol": 4.22, "RPBE": 4.78}, "barrier_eV": {"r²SCAN": 1.29, "PBEsol": 1.21, "RPBE": 1.0}, "top_over_the_element_eV": {"r²SCAN": 6.23, "PBEsol": 5.43, "RPBE": 5.79}, "end_over_start_eV": {"r²SCAN": 1.07, "PBEsol": 1.18, "RPBE": 0.94}, "log10_of_the_hop's_rate_per_s": {"100 °C": {"r²SCAN": -4.5, "PBEsol": -3.5, "RPBE": -0.7, "spread": 3.8}, "400 °C": {"r²SCAN": 3.5, "PBEsol": 4.1, "RPBE": 5.6, "spread": 2.1}}, "in_r²SCAN": {"start's_distance_from_the_void_Å": 1.0, "at_the_start": {"neighbours": {"B": {"count": 2, "shortest_Å": 2.5, "mean_Å": 2.52}, "N": {"count": 1, "shortest_Å": 2.34, "mean_Å": 2.34}, "Ti": {"count": 6, "shortest_Å": 2.59, "mean_Å": 2.93}}, "charge_e": 0.09, "volume_Å³": 22.4, "moment_μB": 0.0, "cell's_moment_μB": 0.3, "atoms_near": "N -0.62 2.19 -0.53; B 0.98 -2.10 -0.93; B -1.11 1.44 -1.78; Ti -0.50 -1.00 -2.33; Ti 0.64 -1.34 2.18; N 1.42 -2.24 0.48; Ti 1.23 2.45 0.61; N 1.72 1.93 -1.24; B -1.68 -0.82 2.19; Ti -1.84 -2.39 0.49; B -0.73 0.35 2.96; Ti 3.04 0.58 -0.42; N -2.27 -1.74 -1.51; N 0.63 0.53 3.22; B -3.08 -0.54 1.15; Ti -3.06 0.13 -1.40; N -3.26 0.83 0.53; N 2.96 1.24 1.45; N 1.32 -0.83 -3.20"}, "host_atoms_displaced_over_1_Å_at_the_start": {"N": 2, "Ti": 1}, "rise_in_the_cell's_pressure_on_insertion_GPa": 4.34, "estimated_change_at_a_relaxed_volume_eV": {"solution_energy": -0.4, "barrier": -0.09}, "at_the_top": {"neighbours": {"B": {"count": 3, "shortest_Å": 2.64, "mean_Å": 2.66}, "N": {"count": 1, "shortest_Å": 2.51, "mean_Å": 2.51}, "Ti": {"count": 7, "shortest_Å": 2.7, "mean_Å": 2.9}}, "charge_e": -0.17, "volume_Å³": 23.0, "moment_μB": 0.0, "cell's_moment_μB": 0.8, "atoms_near": "N 0.44 2.15 -1.22; B -0.10 1.25 -2.32; B -2.49 -0.75 0.49; B 0.42 0.20 2.65; Ti 1.54 -1.63 1.50; N 1.62 -2.17 -0.34; Ti -0.80 -2.71 -0.07; N -2.78 0.56 -0.11; Ti -1.47 2.41 -0.52; Ti -1.77 1.05 2.06; Ti -2.10 -0.07 -2.04; Ti 2.09 2.11 -0.04; N -0.61 2.60 1.37; Ti 0.51 -1.22 -2.78; N -1.27 -1.97 -2.08; N 1.83 0.20 2.56; B -0.59 -1.07 3.06; N 2.69 1.26 -1.72; B -0.24 -2.71 2.26; B 1.95 -2.53 -1.64"}, "moving_most_across_the_top": "N, 2.7 Å from the guest", "at_the_end": {"neighbours": {"B": {"count": 2, "shortest_Å": 2.34, "mean_Å": 2.51}, "Ti": {"count": 6, "shortest_Å": 2.64, "mean_Å": 2.97}}, "charge_e": -0.26, "volume_Å³": 24.2, "moment_μB": 0.0}, "jump_Å": 2.17, "neighbours_left_behind": 5, "other_atoms_that_moved_over_1_Å": ["N 2.2", "N 1.8", "B 1.4", "B 1.2"], "band": [[0.0, 0.0], [0.1, 0.66], [0.2, 0.77], [0.9, 0.84], [1.0, 0.92], [1.1, 1.31], [1.2, 0.89], [1.2, 0.53], [1.5, 0.79], [1.9, 1.1], [2.2, 1.06]], "band's_warnings": ["neb_end_point"], "other_bands'_tops_eV": ["2.95 (unfinished)", "3.30 (unfinished)", "4.62 (unfinished)", "4.77 (unfinished)"], "moved_with_spin": false, "rise_in_the_cell's_pressure_from_start_to_top_GPa": 0.47}}, {"cell": 3, "solution_energy_eV": {"r²SCAN": 4.41, "PBEsol": 3.54, "RPBE": 4.25}, "barrier_eV": {"r²SCAN": 3.38, "PBEsol": 3.46, "RPBE": 2.97}, "top_over_the_element_eV": {"r²SCAN": 7.8, "PBEsol": 7.0, "RPBE": 7.22}, "end_over_start_eV": {"r²SCAN": 3.21, "PBEsol": 3.28, "RPBE": 2.85}, "log10_of_the_hop's_rate_per_s": {"100 °C": {"r²SCAN": -32.8, "PBEsol": -33.8, "RPBE": -27.2, "spread": 6.6}, "400 °C": {"r²SCAN": -12.2, "PBEsol": -12.8, "RPBE": -9.1, "spread": 3.7}}, "host_settled_in_another_run_by_eV": {"r²SCAN": 0.17}, "in_r²SCAN": {"start's_distance_from_the_void_Å": 1.3, "at_the_start": {"neighbours": {"B": {"count": 2, "shortest_Å": 2.75, "mean_Å": 2.75}, "N": {"count": 1, "shortest_Å": 2.43, "mean_Å": 2.43}, "Ti": {"count": 5, "shortest_Å": 2.73, "mean_Å": 3.04}}, "charge_e": 0.1, "volume_Å³": 25.3, "moment_μB": 0.0, "atoms_near": "N -0.77 2.30 0.20; Ti 2.65 0.64 -0.05; B 1.17 -0.41 -2.45; B -1.71 -2.13 0.35; Ti -2.41 0.88 1.10; B 1.79 -1.28 1.82; N -2.00 -1.34 1.58; N 2.48 -0.55 -1.71; Ti 1.15 0.64 2.78; N 1.83 2.02 1.46; N -0.78 1.04 2.84; N -0.59 -3.09 0.43; N -3.12 0.26 -0.76; Ti 0.20 -2.86 -1.50; N 0.93 0.84 -3.09; B 2.70 -1.74 -0.91; Ti -0.14 -2.41 2.32; B -1.94 2.72 -0.53; N 0.63 -1.63 -2.91; N -2.60 -2.23 -0.77; N 2.32 2.36 -1.22; Ti 1.10 3.42 0.16"}, "host_atoms_displaced_over_1_Å_at_the_start": {"B": 2, "N": 2, "Ti": 2}, "rise_in_the_cell's_pressure_on_insertion_GPa": 2.65, "estimated_change_at_a_relaxed_volume_eV": {"solution_energy": -0.14, "barrier": -0.49}, "at_the_top": {"neighbours": {"Ti": {"count": 5, "shortest_Å": 2.62, "mean_Å": 2.69}}, "charge_e": -0.32, "volume_Å³": 25.6, "moment_μB": 0.0, "atoms_near": "Ti -0.83 -1.50 1.98; Ti 1.70 -1.16 -1.63; Ti -1.02 1.85 -1.60; N 0.50 0.59 -2.55; N -1.09 2.20 1.17; Ti 2.53 0.38 1.05; Ti 0.98 2.53 0.61; N -2.63 0.45 -1.11; B -0.52 1.63 2.35; N 1.58 -1.30 2.16; B 1.25 -2.40 1.26; N -0.63 0.42 3.03; N -2.62 -0.87 1.63; B -0.12 -3.22 0.88; N 0.55 3.15 -1.24; N 3.36 -0.93 -0.33"}, "moving_most_across_the_top": "B, 2.9 Å from the guest", "at_the_end": {"neighbours": {"N": {"count": 1, "shortest_Å": 2.6, "mean_Å": 2.6}, "Ti": {"count": 5, "shortest_Å": 2.6, "mean_Å": 2.68}}, "charge_e": -0.32, "volume_Å³": 25.5, "moment_μB": 0.0}, "jump_Å": 3.08, "neighbours_left_behind": 6, "other_atoms_that_moved_over_1_Å": ["N 2.4", "B 1.9", "N 1.1", "Ti 1.0"], "band": [[0.0, 0.0], [0.2, 0.5], [0.5, 0.99], [0.6, 1.02], [0.5, 0.8], [0.5, 0.92], [0.6, 1.21], [1.7, 2.72], [2.6, 3.26], [3.0, 3.34], [3.1, 3.19]], "other_bands'_tops_eV": ["4.06 (unfinished)", "4.46 (unfinished)"], "moved_with_spin": false, "rise_in_the_cell's_pressure_from_start_to_top_GPa": 2.89}}], "run_times": ["a search for paths on the learned potential PET-MAD-S 1.6 (121 atoms): 4,491 s on 16 vCPUs (Intel Xeon).", "r²SCAN relaxations and elastic bands in our DFT code, for a guest in a void, 11 runs (121 atoms): 29 to 67 s each on one H100.", "searches for saddles and their ends with a learned potential, and not DFT, 6 runs (121 atoms): 16 to 62 s each on one shared H100.", "searches for lower electronic states, and single points in r²SCAN, PBEsol and RPBE, in our DFT code, 7 runs (120 to 121 atoms): 36 to 163 s each on one H100.", "r²SCAN relaxation of an element's crystal in our DFT code (2 atoms): 18 s on 8 vCPUs (AMD EPYC).", "PBEsol relaxation of an element's crystal in our DFT code (2 atoms): 12 s on 8 vCPUs (AMD EPYC).", "RPBE relaxation of an element's crystal in our DFT code (2 atoms): 13 s on 8 vCPUs (AMD EPYC).", "searches for lower electronic states, and single points in r²SCAN, PBEsol and RPBE, in our DFT code, 2 runs (120 atoms): 26 to 29 s each on one H200."]}